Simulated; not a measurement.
{"formula": "TiMnFeSn", "space_group": "F-43m", "property": "Mössbauer parameters", "of": {"nucleus": "119Sn"}, "method": {"name": "r²SCAN", "program": "dft", "known_error": "In our tests its isomer shifts missed 27 measured ones by 0.12 mm/s on average, and its splittings were typically a quarter off, and too large for tin(II)."}, "notes": ["The parameters are for atoms at rest. Velocities are for the γ ray of 23.87 keV.", "The hyperfine field rests on the calculated magnetic order, leaves out its orbital and dipolar parts, and isn't given as a value. At Sb in Pd₂MnSb it was 15% too large (Phys. Rev. C 13, OSTI 7362589).", "The isomer shift is against CaSnO₃ or SnO₂, from the density at the nucleus by a straight line that is fitted to the measured shifts of 27 sites. How well it ranks similar crystals hasn't been tested.", "The values leave out spin–orbit coupling.", "The remaining notes are on the crystal's structure and ground state.", "r²SCAN puts the magnetic metals Cr, Fe and Co too low in energy beside many of their compounds, so one that has been made can seem unstable, most of all where that element is among its competing phases.", "r²SCAN can give a metal moments that are too large, or that the real one lacks, and can choose the wrong order."], "structure": {"cell": {"a": 6.3}, "sites": [["Ti", "4a", 0, 0, 0], ["Mn", "4c", 0.25, 0.25, 0.25], ["Fe", "4d", 0.75, 0.75, 0.75], ["Sn", "4b", 0.5, 0.5, 0.5]], "relaxed_in": "r²SCAN", "starting_structure": "a calculated one from the Open Quantum Materials Database"}, "values": {"sites": {"Sn": {"isomer_shift_mm_per_s": 1.29, "quadrupole_splitting_mm_per_s": 0, "contact_hyperfine_field_T": null}}}, "ground_state": {"method": "r²SCAN", "program": "dft", "energy_above_hull_meV_per_atom": 27, "magnetic_order": "ferrimagnetic"}, "notes_on_the_results": {"notes": ["At Sn the calculation gives a contact hyperfine field of +20.2 T, counted as positive along the crystal's net spin moment.", "By Löwdin's projections, Sn's valence shell holds 1.40 s and 3.57 p electrons. These counts move charge from anions to cations, so they compare only between sites with like neighbours, and to about 0.03 electron. In a few test crystals an s electron was worth about +3.6 mm/s of shift, and a p electron −0.4."]}, "run_times": {"this_property": ["r²SCAN single point with electric field gradients (4 atoms, 25×25×25 k-mesh, spin-polarised): 49 s on 16 vCPUs (AMD EPYC).", "r²SCAN single point with electric field gradients (4 atoms, 18×18×18 k-mesh, spin-polarised): 62 s on 4 vCPUs (AMD EPYC).", "r²SCAN single point (4 atoms, 15×15×15 k-mesh, spin-polarised): 43 s on 4 vCPUs (AMD EPYC).", "Together these used 20 vCPU-minutes."]}}